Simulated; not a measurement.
{"formula": "Sc11Rh4Al9", "space_group": "Cmmm", "property": "orbital make-up of the electronic states", "method": {"name": "r²SCAN, with Löwdin's projections of the states", "program": "our DFT code", "known_error": "In our tests on 61 crystals, our DFT code and VASP agreed within 0.05 eV on a centre and 1 point on a share nine times in ten, but another choice of orbitals often changes a share by 10 to 60% of itself, and typically moves a centre by 0.1 eV, or by 0.3 for an early metal's d and 0.7 for a metal's p."}, "notes": ["Our DFT code projects the states on free atoms' orbitals, made orthogonal by Löwdin's method, and our own script averages over energy, so counts and shares are approximate.", "A shell's centre is the mean energy of the middle 80% of its filled states, over all its element's atoms, and its marks are the means around their 10% and 90% points. Its count includes its share of the bonds, so a formally empty shell has one too.", "Energies are from the Fermi level, and states are counted down to −12 eV, or −17 for Sc 3d and Al 3p. A shell may have gaps between its marks, so its centre is a mean and needn't be a level. Weight in a distant band can pull a mark far out, and the centre too.", "Densities of states are of both spins, and are converged to about 5%, except beside narrow peaks and in dips. Those at the Fermi level are averaged over about 0.1 eV, so beside a steep edge they take in its tail.", "The rest of the states lies in shells that aren't named, such as most elements' outer s, or in no orbital, as between the atoms. Most metals' empty p shells aren't projected on, so their neighbours' counts and shares take in part of that weight.", "The d shell of Sc is wide enough to take in part of the neighbours' states, so its weight in the filled states and at the Fermi level can be too high."], "values": {"filled_shells": {"Sc 3d": {"electrons_per_atom": 1.9, "centre_eV": -1.86, "lower_mark_eV": -4.4, "upper_mark_eV": -0.3}, "Rh 4d": {"electrons_per_atom": 8.4, "centre_eV": -2.8, "lower_mark_eV": -3.8, "upper_mark_eV": -1.4}, "Al 3p": {"electrons_per_atom": 2.5, "centre_eV": -2.39, "lower_mark_eV": -5.3, "upper_mark_eV": -0.5}}, "states_at_the_fermi_level_per_eV_per_atom": 0.47, "mean_states_per_eV_per_atom_in_ranges_from_the_fermi_level": {"−1.5 to 0 eV": 0.65, "−0.3 to 0 eV": 0.54, "0 to 0.3 eV": 0.47, "0 to 1.5 eV": 0.58}, "shares_at_the_fermi_level_percent": {"Sc 3d": 58, "Al 3p": 23, "Rh 4d": 10, "the rest": 9}, "states_at_the_fermi_level_per_eV_per_atom_of_its_element": {"Sc 3d": 0.59, "Rh 4d": 0.27, "Al 3p": 0.3}}, "structure": {"cell": {"a": 13.508, "b": 20.27, "c": 3.275}, "sites": [["Sc", "2a", 0, 0, 0], ["Sc", "4g", 0.307, 0, 0], ["Sc", "4i", 0, 0.1605, 0], ["Sc", "4i", 0, 0.3728, 0], ["Sc", "8p", 0.2378, 0.173, 0], ["Rh", "8q", 0.1566, 0.3973, 0.5], ["Al", "2c", 0.5, 0, 0.5], ["Al", "8q", 0.1023, 0.2657, 0.5], ["Al", "8q", 0.1466, 0.0698, 0.5]], "relaxed_in": "r²SCAN", "starting_structure": "a calculated one from the Alexandria database"}, "ground_state": {"method": "r²SCAN", "program": "our DFT code", "energy_above_hull_meV_per_atom": 23, "magnetic_order": "none"}, "notes_on_the_results": {"notes": ["Within 1.5 eV of the Fermi level the density of states, per eV and atom and averaged over about 0.1 eV, is highest (0.76) at −0.45 eV. Within 1.5 eV of the Fermi level it is lowest (0.44) at +0.10 eV."]}, "run_times": {"this_property": ["Our DFT code, r²SCAN single point with density of states (24 atoms, 176 k-points, 720-point k-mesh for the density of states): 99 s on 16 vCPUs (AMD EPYC)."]}}